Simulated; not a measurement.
{"material": "amorphous Si₈₁Ba₁₉ oxynitride with 77% N", "nominal_atomic_percent": {"Ba": 8.24, "N": 43.62, "O": 13.03, "Si": 35.11}, "how_its_cells_were_made": "The learned potential PET-MAD-S 1.6 cooled 6 melts of about 99 atoms (starting temperature 3900 to 4400 K) at 86 to 96 K/ps, with its pressure corrected to DFT's, to 45% of their starting temperature, and then to 300 K in a few ps. VASP, in r²SCAN+rVV10 without spin, then relaxed each glass's atoms and volume at 0 K. Springs kept the hot anions from pairing. So fast a quench leaves more disorder than a real glass has, and the composition may really crystallise or unmix.", "cell": "Number 2 of 6. One cell's values scatter about the glass's.", "atoms_in_the_cell": {"Ba": 9, "N": 44, "O": 13, "Si": 35}, "structure": {"method": "A learned potential's quench, last relaxed in r²SCAN+rVV10 by our DFT code.", "cubic_cell_side_angstrom": 11.026, "positions_angstrom": {"Ba": [[8.13, 2.36, 0.49], [9.39, 2.55, 5.17], [2.49, 9.09, 9.14], [2.97, 3.26, 2.54], [2.58, 9.97, 2.12], [4.47, 9.82, 5.2], [3.14, 2.81, 6.06], [4.28, 2.17, 10.42], [8.97, 9.81, 9.77]], "N": [[6.5, 9.67, 3.1], [2.25, 6.16, 9.02], [10.99, 3.17, 1.58], [0.26, 2.78, 9.66], [10.89, 5.1, 7.49], [4.79, 10.78, 9.24], [8.83, 3.89, 8.1], [6.41, 3.61, 9.56], [9.18, 7.23, 0.45], [10.61, 7.77, 4.84], [9.12, 9.97, 3.65], [5.3, 8.11, 9.86], [0.06, 8.75, 2.2], [5.06, 5.53, 0.24], [5.59, 8.07, 6.97], [0.54, 7.24, 10.76], [4.62, 9.29, 0.85], [1.55, 1.12, 0.39], [5.64, 3.04, 1.59], [1.04, 10.1, 5.92], [6.8, 10.51, 0.17], [7.52, 1.27, 2.8], [9.55, 10.85, 7.11], [0.27, 6.22, 2.41], [9.4, 7.04, 8.61], [2.04, 8.13, 4.24], [7.03, 4.79, 4.25], [4.6, 5.31, 2.86], [5.11, 0.95, 6.85], [8.33, 7.24, 3.34], [5.92, 7.31, 4.43], [7.5, 5.14, 1.65], [7.65, 5.97, 6.61], [8.05, 8.7, 5.76], [7.37, 0.37, 5.36], [6.38, 7.51, 1.4], [10.03, 0.26, 1.07], [0.37, 0.52, 3.2], [5.29, 2.15, 4.35], [6.89, 3.06, 6.56], [10.27, 4.88, 10.29], [0.84, 0.16, 8.64], [5.03, 5.76, 8.52], [1.92, 4.67, 0.36]], "O": [[2.61, 5.37, 6.8], [1.23, 7.65, 7.03], [0.97, 3.95, 4.0], [4.97, 0.59, 2.11], [3.12, 7.28, 0.37], [7.2, 1.41, 8.65], [0.59, 1.4, 6.0], [7.26, 6.16, 10.11], [7.06, 10.15, 7.8], [3.41, 3.57, 8.51], [5.13, 5.06, 5.74], [2.71, 0.68, 4.38], [9.52, 4.6, 3.47]], "Si": [[5.92, 1.88, 2.81], [7.61, 6.54, 0.65], [6.74, 4.62, 5.91], [5.44, 7.36, 8.4], [5.95, 5.15, 9.87], [0.47, 3.92, 0.05], [7.65, 10.9, 3.7], [5.47, 9.77, 10.39], [10.38, 4.0, 8.79], [0.02, 4.52, 2.86], [6.13, 1.65, 5.7], [1.01, 8.43, 5.59], [8.1, 10.29, 6.52], [3.45, 5.13, 8.27], [5.87, 10.3, 1.6], [1.2, 0.4, 4.75], [4.83, 7.42, 0.45], [0.23, 1.37, 1.56], [5.68, 4.73, 1.66], [6.83, 7.5, 5.99], [7.29, 3.03, 8.27], [0.14, 0.08, 7.07], [6.74, 7.96, 3.01], [10.71, 7.39, 1.23], [0.88, 1.24, 9.88], [8.16, 5.47, 3.21], [0.64, 7.57, 3.46], [1.3, 6.07, 7.55], [5.44, 5.66, 4.21], [10.28, 10.32, 2.46], [9.07, 5.73, 7.61], [2.01, 6.22, 10.75], [9.1, 8.38, 4.43], [5.95, 0.32, 8.15], [10.05, 6.57, 10.07]]}}, "density": {"method": "The volume that VASP's r²SCAN+rVV10 gave after the learned potential's quench.", "known_error": "It was 4% from the measured density (root mean square) in 45 oxide glasses and dense films.", "g_per_cm3": 3.77}, "thermal_conductivity": {"method": "Calculated by the harmonic theory of Allen and Feldman, in r²SCAN+rVV10 without spin, by our plane-wave PAW DFT code. That relaxed the cell's atoms again at its volume, to 0.003 eV/Å, and found its force constants by perturbation theory, at 500 eV and Γ. They were interpolated to 4×4×4 wavevectors, with the long-ranged forces of the Born charges. A mode's diffusivity sums its couplings to the others by the heat flux, and we gave that sum's delta function a Gaussian's standard deviation of 1.6 meV, which is four spacings of the lower half of the modes. The modes have Bose–Einstein statistics, and the structure is frozen at every temperature. Anharmonicity, the long free paths of sound waves, any electrons' heat and a film's interfaces are left out.", "known_error": "It usually reads low, and it failed its check on films. For about 55 bulk oxide glasses at room temperature, it gave a median 0.8 of the measured value, and 0.65 to 1.1 for eight in ten. About a quarter of those were measured as diffusivities, which we multiplied by our own heat capacities. For 19 oxide and nitride films the median was 0.8 too, but that range was 0.5 to 1.6, and it predicted the changes between one laboratory's films no better than assuming none. In–Zn and In–Ga–Zn oxides read 0.45 to 0.75, and no oxide of Hf or Zr could be checked. Other temperatures are nearly unchecked, and the cold values can be much lower still, as Si₃N₄'s was at 100 K.", "at_300_k_w_per_m_k": 0.794, "along_x_y_and_z_at_300_k_w_per_m_k": [0.549, 0.842, 0.991], "by_temperature_w_per_m_k": {"100 K": 0.318, "150 K": 0.489, "200 K": 0.62, "250 K": 0.719, "300 K": 0.794, "400 K": 0.896, "500 K": 0.959, "600 K": 0.998}}, "dielectric_response": {"method": "Perturbation theory in r²SCAN+rVV10 by our DFT code, on a shifted 2×2×2 mesh, with the ions' part from the harmonic modes at Γ. One soft mode can dominate that part in a cell.", "known_error": "These weren't themselves checked against measurements. In 356 oxide cells both constants were a median 2% above those of a method in VASP, whose static constant erred by about 25% against measured oxides. That one was 1.6 to 1.8 times too high for five of nine films with much La or Zr, and only 0.4 to 0.6 of the four highest measured constants, those of Nb₂O₅, SrTa₂O₆, LaLuO₃ and a bismuth borate.", "electronic_dielectric_constant": 3.83, "static_dielectric_constant": 10.3, "mean_born_charges_e": {"Ba": 2.76, "N": -2.39, "O": -2.04, "Si": 3.05}}, "run_times": ["r²SCAN+rVV10 relaxation, perturbation theory with a field and Allen–Feldman sums in our DFT code (101 atoms): 403 s on 16 vCPUs (AMD EPYC)."]}